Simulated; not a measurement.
{"formula": "Li2SrUF8", "space_group": "I-4", "property": "magnetic ordering temperature, exchange couplings and magnons", "method": {"name": "r²SCAN+U (U = 1 eV on uranium) fit to collinear orders' energies, with a classical Monte Carlo", "program": "The DFT code and UppASD 6.0.2", "known_error": "Our tests had too few crystals with such spins to give its error."}, "notes": ["These values belong to the calculated collinear order, which may well not be the real one, and another order would have others.", "The couplings are from the energies of collinear orders, with the relaxed crystal held. 6 runs were made, in cells of up to 24 atoms. The k-meshes have 32 to 36 points. The order's distortion, which is averaged out of the structure, is left out of these runs too. It lowers the calculated order, so the model can understate that order's stability and its ordering temperature.", "The remaining notes are on the crystal's structure and ground state.", "The ground state's moments on uranium are the spins alone, without the orbital moments that spin–orbit coupling brings. The real moments on uranium, and their order, may be quite different, or they may vanish.", "In our tests on UO₂, CeO₂ and CeF₃, the gap in r²SCAN+U was about 1 to 3 eV too narrow (against the measured gaps in Chen and Kaltsoyannis, J. Phys. Chem. C 126, 11426, 2022; Lukens et al., Chemical Science, 2023; and Itoh et al., Journal of Luminescence, 2009).", "With spin–orbit coupling a gap in r²SCAN+U is usually too narrow, so it needn't be nearer the real one than the gap without.", "r²SCAN+U can choose the wrong magnetic order, or give one to a crystal that really has none."], "caution": "The crystal's structure or ground state is in some doubt; see the notes after the results.", "values": {"curie_temperature_K": null}, "structure": {"cell": {"a": 5.276, "c": 11.419}, "sites": [["Li", "2a", 0, 0, 0], ["Li", "2c", 0, 0.5, 0.25], ["Sr", "2b", 0, 0, 0.5], ["U", "2d", 0, 0.5, 0.75], ["F", "8g", 0.1416, 0.2716, 0.9123], ["F", "8g", 0.1658, 0.7788, 0.3205]], "relaxed_in": "r²SCAN+U (U = 1 eV on uranium)", "starting_structure": "a calculated one from the Alexandria database"}, "ground_state": {"method": "r²SCAN+U", "program": "dft", "energy_above_hull_meV_per_atom": 5, "magnetic_order": "ferromagnetic", "kind_of_order_is_decided_in_this_method": false}, "notes_on_the_results": {"notes": ["Because of the f moments of U, none of the figures below is given as a value.", "They are fitted to E = −Σ J e·e over pairs of unit vectors, so a positive J favours parallel spins. There are 3 couplings, out to 7.5 Å, which take in those of longer bonds. They have as many terms as there are energies, so nothing tests the fit. The spins are U 2.0 μB, by the orders' net moments. Spin–orbit coupling is left out, and the functional describes the f moments of U badly, so what follows may be far from the truth.", "No coupling reaches 0.01 meV, so its spins are as good as free, and there are no values.", "The remaining notes are on the crystal's structure and ground state.", "The magnetic order is undecided, since the lowest states are too close to rank with confidence.", "An order of the f orbitals strains the crystal by up to 0.4% and shifts atoms by up to 0.03 Å, which is averaged out in the structure that is given."]}, "run_times": {"this_property": ["r²SCAN+U single point, 4 runs (24 atoms, spin-polarised): from 21 s to 56 s (both of those: 36 k-points) on 16 vCPUs, summing to 2.7 min.", "r²SCAN+U single point, 2 runs (24 atoms, 36 k-points, spin-polarised): 62 to 97 s each on 4 vCPUs (AMD EPYC).", "Together these used 53 vCPU-minutes."]}}